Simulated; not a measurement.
{"formula": "Co", "space_group": "P4_132", "property": "lattice thermal conductivity", "of": {"temperature_K": 600}, "method": {"name": "the phonons' Boltzmann equation with three-phonon, four-phonon and isotope scattering but none by electrons or spins, and wave-like tunnelling between branches, on forces from r²SCAN", "program": "The DFT code, phono3py 4.13 and FourPhonon 1.3, with our own scripts for the force constants", "known_error": "In our tests near 300 K, some in PBEsol, crystals that were too anharmonic for this method or had imaginary modes came out at 0.3 to 4 times the measured value."}, "notes": ["The supercells' electrons are smeared by 0.2 eV, which weakens any anomaly that comes from the Fermi surface.", "Wavevectors q are in the reciprocal axes of the conventional cell.", "The remaining notes are on the crystal's structure and ground state.", "r²SCAN can give a metal moments that are too large, or that the real one lacks, and can choose the wrong order."], "caution": "Some of these results are doubtful; see the notes after them.", "values": {"conductivity_W_per_m_K": null}, "structure": {"cell": {"a": 6.02}, "sites": [["Co", "8c", 0.0558, 0.0558, 0.0558], ["Co", "12d", 0.125, 0.1991, 0.4491]], "relaxed_in": "r²SCAN", "starting_structure": "a calculated one from the Materials Cloud three-dimensional crystals database, as copied in the data set Massive Atomic Diversity"}, "ground_state": {"method": "r²SCAN", "program": "dft", "energy_above_hull_meV_per_atom": 60, "magnetic_order": "ferromagnetic"}, "notes_on_the_results": {"notes": ["The conductivity isn't settled, since at 600 K the calculated widths of its phonons are on average 16.6% of their frequencies, counting none as over 100%, and we trust this perturbation theory only up to 8%. The fitted force constants give no imaginary phonon.", "The solution itself came to 0.92 W/(m K), as a mean over directions. That and the figures below may be far off, and count as no values. In our tests, crystals that were too anharmonic mostly came out at 0.4 to 0.9 times their measured conductivities, but CuI at 4 times. The force constants were fitted to the forces in 50 randomly displaced supercells.", "The forces are those of the ferromagnetic state that was calculated, at 0 K. Heat that the spins carry is left out, and so is their scattering of phonons. That scattering would lower the lattice's part, above all where the spins are disordered. In r²SCAN the crystal has no gap, or one of under 0.1 eV. Heat that electrons carry, which is most of a good metal's, is left out, and so is their scattering of phonons. In our test, InAs, InSb and black phosphorus, whose calculated gaps are under 0.1 eV, came within 13% of their measured conductivities. Cu, TiC and θ-TaN came within 15% of the lattice's part in published calculations that have that scattering, but W was 4 times as high. Al was about 2 to 3.5 times as high as published even without it. TiN, HfN, TaC and NbC, which were checked for their high values, were 4 to 9 times as high as published lattice parts.", "The heat capacity is 3.72 MJ/(m³ K). In displacements as large as classical thermal motion's, the cubic forces are 23% of the harmonic ones. The strongest bonds set that figure, which says little of a loosely held atom. Over all the modes, most of which carry little heat, the phonons' widths are on average 16.6% of their frequencies. Four-phonon collisions make 37% of the scattering of those that carry the heat.", "Half of the heat is carried by phonons below 61 cm⁻¹, and nine tenths below 239, in a spectrum that reaches 326. Half is carried by free paths of over 1.2 nm, in modes that hold 0.85% of the heat capacity. Half is carried by phonons that are faster than 2.1 km/s, and half by those that live longer than 0.53 ps. These medians follow whichever modes still carry the heat, so more scattering can raise them.", "By frequency, in steps of 50 cm⁻¹ from zero, the shares of the heat are 41, 23, 11, 10, 8 and 5%, with 2% above 300. By branch, counted from the lowest at each wavevector, the first 6 carry 14, 22, 17, 3, 4 and 5%, and the other 54 together 36%.", "These are the 8 modes with the largest shares of the heat on this mesh of 343 wavevectors, each with its number of equivalent wavevectors, its frequency, speed and lifetime, and their joint share: branch 2 at q = (1/7, 0, 0), ×6, 25 cm⁻¹, 3.1 km/s, 5.6 ps, 10.9%; branch 1 at q = (1/7, 0, 0), ×6, 25 cm⁻¹, 3.0 km/s, 4.4 ps, 8.1%; branch 3 at q = (1/7, 0, 0), ×6, 44 cm⁻¹, 5.4 km/s, 1.2 ps, 7.6%; branch 6 at q = (1/7, 1/7, 1/7), ×8, 82 cm⁻¹, 5.1 km/s, 0.74 ps, 4.0%; branch 1 at q = (1/7, 1/7, 0), ×12, 27 cm⁻¹, 2.2 km/s, 1.8 ps, 3.1%; branch 3 at q = (2/7, 1/7, 1/7), ×24, 54 cm⁻¹, 2.3 km/s, 1.1 ps, 3.0%; branch 2 at q = (1/7, 1/7, 1/7), ×8, 36 cm⁻¹, 2.5 km/s, 2.2 ps, 2.9%; branch 5 at q = (1/7, 1/7, 0), ×12, 67 cm⁻¹, 4.8 km/s, 0.34 ps, 2.8%. The modes nearest Γ also stand for the longer waves that the mesh misses, so their shares, and those of the lowest frequencies, depend on the mesh. The four-phonon rates are sampled at random, so the lifetime and share of a mode that is scattered mostly that way can be far off.", "It would be 31% higher without four-phonon scattering, the same with one isotope of each element, and the same by relaxation times, which treat every collision as resisting the flow. Tunnelling between modes gives 68% of it, or 0.63 W/(m K), which is left out of the shares of the heat above. Our own correction for the longest sound waves, which phono3py's mesh samples poorly, gives 5% of the conductivity. In grains of 100 nm, whose walls scatter every phonon, it is 0.91 W/(m K), or 99% as much. Of the heat in those grains, tunnelling aside, half is carried below 67 cm⁻¹ and nine tenths below 240, and the lowest three branches carry 50%. Tunnelling isn't calculated again for the mean values without four-phonon scattering, with one isotope of each element and in grains, but is held at 0.63 W/(m K).", "By the fitted force constants, the lowest optical mode at Γ is 57 cm⁻¹; and the lowest mode of the waves that double the cell, at X, is 36 cm⁻¹. Under 40 cm⁻¹ the fit can be off by tens of cm⁻¹, and can hide a weak instability.", "At 600 K its phonons are strongly damped. Heat then also shifts their frequencies, which is left out, and can change the value by a third or more.", "A separate calculation of its harmonic spectrum, by frozen waves, found no imaginary mode at its own wavevectors.", "The remaining notes are on the crystal's structure and ground state.", "The crystal lies 60 meV per atom above another structure of this formula, one from the Materials Project in space group Im-3m.", "Another structure of this formula, a measured one (COD 9010968) in space group Fm-3m, lies 54 meV per atom below the crystal."]}, "run_times": {"this_property": ["Drawing of randomly displaced supercells: 2 s on 4 vCPUs (Intel Xeon).", "r²SCAN single point, 52 runs (spin-polarised): from 2.2 min (60 atoms, 3×3×3 k-mesh) to 9.7 min (100 atoms, 18 k-points) on 16 vCPUs, summing to 4.6 h.", "r²SCAN single point, 2 runs (100 atoms, 48 k-points, spin-polarised): 5.4 to 6.1 min each on 32 vCPUs (AMD EPYC).", "phono3py and FourPhonon, phonon Boltzmann transport with three-phonon scattering and randomly sampled four-phonon processes, after a fit of force constants to given forces (20 atoms, 343 three-phonon q-points): 1.9 min on 16 vCPUs (Intel Xeon).", "Together these used 80 vCPU-hours."]}}